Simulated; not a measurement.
{"formula": "Cs2Mg2W3O12", "space_group": "P2_13", "property": "electric field gradients and quadrupole couplings", "method": {"name": "r²SCAN", "program": "dft", "known_error": "In our tests on 74 crystals, 83 quadrupole couplings of various elements lay typically 10% from the measured ones, and within 25% four times in five, though small ones can be far off."}, "notes": ["The gradients are for atoms at rest. Vzz is the tensor's principal value of largest size. A coupling is the size of eQVzz/h, for the isotope's tabulated quadrupole moment Q (Stone, IAEA, INDC(NDS)-0833, 2021). A site's number counts its element's sites in the structure's order.", "Spin–orbit coupling is left out, which can move the gradients at and beside W. In our tests it moved some heavy elements' by next to nothing, and Bi's in Bi₂Se₃ by over half.", "We haven't compared a gradient at W with measurement, so the known error doesn't cover it.", "The remaining notes are on the crystal's structure and ground state.", "In a wide-gap oxide of Ti, V, Nb, Ta, Mo or W, the gap in r²SCAN is typically 0 to 15% below the measured edge of absorption, by our tests."], "structure": {"cell": {"a": 10.913}, "sites": [["Cs", "4a", 0.0719, 0.0719, 0.0719], ["Cs", "4a", 0.2925, 0.2925, 0.2925], ["Mg", "4a", 0.5872, 0.5872, 0.5872], ["Mg", "4a", 0.8634, 0.8634, 0.8634], ["W", "12b", 0.0516, 0.7238, 0.1265], ["O", "12b", -0.0006, 0.0708, 0.3547], ["O", "12b", 0.0136, 0.9627, 0.8005], ["O", "12b", 0.0281, 0.8028, 0.2671], ["O", "12b", 0.0794, 0.2078, 0.7311]], "relaxed_in": "r²SCAN", "starting_structure": "a measured one from the Crystallography Open Database"}, "values": {"sites": {"Cs1": {"Vzz_1e21_V_per_m2": 0.41, "asymmetry": 0.0, "isotope": "133Cs", "quadrupole_coupling_size_MHz": 0.034, "highest_NQR_line_MHz": 0.007}, "Cs2": {"Vzz_1e21_V_per_m2": 6.79, "asymmetry": 0.0, "isotope": "133Cs", "quadrupole_coupling_size_MHz": 0.563, "highest_NQR_line_MHz": 0.121}, "Mg1": {"Vzz_1e21_V_per_m2": -0.127, "asymmetry": 0.0, "Vzz_axis": "along ⟨111⟩", "isotope": "25Mg", "quadrupole_coupling_size_MHz": 0.609, "highest_NQR_line_MHz": 0.183}, "Mg2": {"Vzz_1e21_V_per_m2": 0.064, "asymmetry": 0.0, "Vzz_axis": "along ⟨111⟩", "isotope": "25Mg", "quadrupole_coupling_size_MHz": 0.309, "highest_NQR_line_MHz": 0.093}, "W": {"Vzz_1e21_V_per_m2": 8.36, "asymmetry": 0.76}, "O1": {"Vzz_1e21_V_per_m2": 1.73, "asymmetry": 0.39, "isotope": "17O", "quadrupole_coupling_size_MHz": 1.07, "highest_NQR_line_MHz": 0.312}, "O2": {"Vzz_1e21_V_per_m2": 2.06, "asymmetry": 0.17, "isotope": "17O", "quadrupole_coupling_size_MHz": 1.28, "highest_NQR_line_MHz": 0.381}, "O3": {"Vzz_1e21_V_per_m2": 1.81, "asymmetry": 0.13, "isotope": "17O", "quadrupole_coupling_size_MHz": 1.12, "highest_NQR_line_MHz": 0.334}, "O4": {"Vzz_1e21_V_per_m2": 1.46, "asymmetry": 0.66, "isotope": "17O", "quadrupole_coupling_size_MHz": 0.901, "highest_NQR_line_MHz": 0.252}}}, "ground_state": {"method": "r²SCAN", "program": "dft", "energy_above_hull_meV_per_atom": 0, "magnetic_order": "none"}, "run_times": {"this_property": ["r²SCAN single point with electric field gradients (76 atoms, 32 k-points): 37 s on 16 vCPUs (Intel Xeon)."]}}